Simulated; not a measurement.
{"property": "capture of carriers at a defect's level", "host": "silicon", "formula": "Si", "space_group": "Fd-3m", "defect": "Ge on a site of Si next to an interstitial N", "symbol": "Ge_Si–N_i", "level": "(0/-1)", "method": "Every value is calculated by DFT, and not measured, in our plane-wave PAW DFT code. Each is under its method's name: the screened hybrid HSE06; DD-r²SCAN, which is r²SCAN with a share of 1/ε∞ = 0.089 of unscreened exact exchange; the middle-range hybrid HISS; or plain r²SCAN, whose gap is too narrow. The cell has 216 sites, on r²SCAN's lattice, with a shifted 2×2×2 k-mesh and smooth cutoffs centred on 480 eV (HSE06 and HISS) and 510 eV (DD-r²SCAN and r²SCAN). Each charge's start came from a search of many sites, shapes and spins in r²SCAN and HSE06, on an earlier build. HSE06 relaxed those starts. To find two states that a downhill path joins, one charge's structure is then given the other charge and relaxed. Each method relaxed both states at those spins, and followed each along the line through the minima, with closed shells kept unpolarised. Lower electronic states were searched for at both minima's structures, and not at the other points. The points take a looser SCF tolerance than the default, which moved a test's energy by under 0.2 meV. Where the carrier leaves its orbital on the defect, the difference of the two curves is extended as a straight line. Levels have Kumagai and Oba's correction (Phys. Rev. B 89, 195205), and count from that method's own band edges. Cross-sections follow Alkauskas, Yan and Van de Walle (Phys. Rev. B 90, 075202), on each method's anharmonic curves. All take HSE06's electron–phonon coupling with the bands within 26 meV of the edge, uncorrected for the cell's charge, and a point charge's Sommerfeld factor at HSE06's harmonic mean mass. That analysis is by our own code. There is no spin–orbit coupling, dispersion term, vibrational entropy or narrowing of the gap by vibrations.", "lab_check": {"result": "This kind missed most of the marks that were set before it was compared with measurements. Only its levels passed. The figures are HSE06's, mostly for Si, Ge and GaN, and no gate oxide or silicon nitride was checked.", "levels": "Passed in HSE06 and DD-r²SCAN, and missed in the other two. 55 of 57 were found, and missed by 0.13 eV on average (10% of the gap), and by up to 0.67. DD-r²SCAN's missed by 0.13, HISS's by 0.18 and r²SCAN's by 0.28. Differences within a host missed by 0.14 eV, which is 90% of their mean size, though those over 0.2 eV had the right sign in 93% of pairs. The only three in oxides (Ga₂O₃ and ZnO) were all about 0.4 eV too shallow (34 to 71% of their depth). HSE06's gaps of GaN and AlN are 8% too narrow, and the other hybrids' 5 to 16% too wide. Oxides' gaps may be further off.", "relaxation_energies": "Missed. 20 were too large by 0.17 eV on average (53% of the measured mean), as an offset and not a factor, and the other hybrids' were larger still. In GaN about 0.07 eV of that comes from how the measured ones are defined. Changes within a host were good to 28%, and those over 0.1 eV had the right sign in 96% of pairs. Ten phonon energies were 37% too low, largely as they leave out the ions beyond the cell.", "light": "Missed. All 16 energies were too low, by 0.45 eV on average (17%; DD-r²SCAN's missed by 12% and HISS's by 11%) and by up to 1.3 in ZnO, though changes over 0.2 eV within a host all had the right sign. Ten widths in GaN were within 11% on average, but their order was unreliable.", "cross_sections": "Missed badly. 30 of 44 got a value. The 16 that release under three times their relaxation energy were off by a median factor of 10, and by up to 10⁵. The other 14 were off by a median factor of about 6,000, and by up to 10¹⁰ or more, nearly all too low, as were all 7 at attractive centres.", "barriers": "Missed. The cross-sections' own had a value for only 11, which missed by 0.02 eV on average, or as much as their size. Of the 16 classical barriers on the curves, 8 were under 0.1 eV, and the rest were 0.12 to 2.3 eV. So a high barrier or a small cross-section here doesn't show that the real capture is slow."}, "known_error": "A random sample, of 69 levels of 25 defects, was repeated in HSE06 in a cell about twice as large, at one k-point. In gaps over 2 eV the levels moved by 0.3% of the gap on average, the relaxation energies by 1.5% of their mean and the barriers by 5% of theirs. In narrower gaps those were 1.3%, 7% and 27%, the last mostly in a few cases. Cross-sections typically moved under twofold, but at worst by over 10⁵ (in Ge). By the later, fuller set of those repeats, about one in nine distances between the minima, and one in seven Huang–Rhys factors, moved by 10% or more. Searching 26 crossings in all coordinates changed their barriers by about 20% of their mean, and lowered 5 by over 0.1 eV. In a small cell, VASP's HSE06 repeated 172 sums of the two relaxation energies to 0.3% of their mean in the wider gaps, and to 0.5% in the narrower. In one more it ended in another electronic state, and was 55% higher. A barrier that rests on an extended curve is rough. Searching 61 defects again, with three times the random moves, found a lower state at 7 of their 183 stable charges (4%).", "definitions": "Q is the mass-weighted distance along the straight line from the higher charge's minimum (x = 0) to the lower's (x = 1). A charge's relaxation energy is its energy at the other's structure above its own minimum. Its phonon energy is from the cell's curvature along Q about that minimum, and its Huang–Rhys factor counts the phonons in its relaxation. A barrier on the curves is the least classical energy at which the two states meet, with the carrier at its band's edge. Tunnelling or a crossing off the line can make a real activation energy far lower, and a repulsive centre's field adds to it. Marcus's is (released − λ)²/4λ, for the mean relaxation energy λ, where the two are within twofold. A capture is inverted if it releases more than the final charge's relaxation energy. Light's energies are vertical ones, between the level and that band's edge. They're given where they lie in the gap and both charges keep the carrier on the defect, and don't show that it glows. A width is at half height, for a Gaussian. It takes one vibration along the line for all those in the cell, and so is narrower than they would give wherever soft and stiff ones both take part. A cross-section is for direct capture by many phonons alone, into one final structure, and is the coefficient over √(3kT/m), with the density-of-states mass. It leaves out capture through excited or hydrogen-like states, other vibrations, Auger capture and light, so a real one can be far larger. The carrier is taken to be in its band, though many oxides trap holes by themselves. A host's atom between the sites, with an empty site beside it, has sometimes just swung aside by about 1 Å, with its bonds whole. A small v is a vacancy.", "notes_with_values_in_HSE06_unless_they_name_another_method": ["Some of these results are doubtful; see the notes after them."], "band_gap_eV": {"HSE06": 1.14, "DD-r²SCAN": 1.15, "HISS": 1.42, "r²SCAN": 0.77}, "level_above_valence_band_eV": {"HSE06": 1.04, "DD-r²SCAN": 1.05, "HISS": 1.36, "r²SCAN": 0.78}, "distance_between_the_minima_u½Å": {"HSE06": 2.53, "DD-r²SCAN": 2.43, "HISS": 2.6, "r²SCAN": 2.1}, "longest_move_of_an_atom_Å": {"HSE06": 0.29, "DD-r²SCAN": 0.29, "HISS": 0.31, "r²SCAN": 0.27}, "states": [{"charge": 0, "net_spin_μB": 1, "structure_in_HSE06": "One N lies between the sites, with 3 Si at 1.72 to 1.77 Å. One Ge lies on a 4-fold site of Si, with 4 Si at 2.41 to 2.49 Å. Those two atoms are 3.75 Å apart.", "relaxation_energy_eV": {"HSE06": 0.24, "DD-r²SCAN": 0.23, "HISS": 0.3, "r²SCAN": 0.17}, "phonon_energy_meV": {"HSE06": 19, "DD-r²SCAN": 19, "HISS": 21, "r²SCAN": 19}, "Huang_Rhys_factor": {"HSE06": 12.0, "DD-r²SCAN": 12.0, "HISS": 14.0, "r²SCAN": 9.0}}, {"charge": -1, "net_spin_μB": 0, "structure_in_HSE06": "One N lies between the sites, with 3 Si at 1.75 to 1.76 Å. One Ge lies on a 4-fold site of Si, with 4 Si at 2.41 to 2.50 Å. Those two atoms are 3.79 Å apart. Of the host's other atoms, these have drawn apart: Si–Si from 2.36 to 3.11 Å.", "relaxation_energy_eV": {"HSE06": 0.16, "DD-r²SCAN": 0.14, "HISS": 0.17, "r²SCAN": 0.11}, "phonon_energy_meV": {"HSE06": 18, "DD-r²SCAN": 16, "HISS": 17, "r²SCAN": 16}, "Huang_Rhys_factor": {"HSE06": 9.1, "DD-r²SCAN": 8.7, "HISS": 9.8, "r²SCAN": 7.0}}], "electron_capture": {"reaction": "Ge_Si–N_i(0) + e⁻ → Ge_Si–N_i(-1)", "centre": "neutral", "energy_released_eV": {"HSE06": 0.1, "DD-r²SCAN": 0.1, "HISS": 0.06, "r²SCAN": -0.01}, "barrier_on_the_curves_eV": {"HSE06": 0.01, "DD-r²SCAN": 0.01, "HISS": 0.03, "r²SCAN": 0.04}, "Marcus's_barrier_eV": {"HSE06": 0.01, "DD-r²SCAN": 0.01, "HISS": 0.03, "r²SCAN": 0.04}, "absorbed_light_that_frees_the_carrier_eV": {"HSE06": 0.34, "DD-r²SCAN": 0.33, "HISS": 0.36, "r²SCAN": 0.16}, "direct_multiphonon_cross_section_at_300_K_cm²": {"HSE06": 3.8e-14, "DD-r²SCAN": 4.7e-14, "HISS": 1.1e-14, "r²SCAN": 2.9e-15}, "its_range_among_the_hybrids_in_decades": 0.6, "in_HSE06": {"coupling_eV_per_u½Å": 0.033, "coupling_taken_at": "Ge_Si–N_i(-1)", "Sommerfeld_factor_at_300_K": 1.0, "coefficient_at_300_K_cm³_per_s": 8e-07, "cross_section_cm²": {"150 K": 5.9e-14, "450 K": 2.8e-14}, "its_activation_energy_near_300_K_eV": -0.02}}, "hole_capture": {"reaction": "Ge_Si–N_i(-1) + h⁺ → Ge_Si–N_i(0)", "centre": "attractive", "energy_released_eV": {"HSE06": 1.04, "DD-r²SCAN": 1.05, "HISS": 1.36, "r²SCAN": 0.78}, "barrier_on_the_curves_eV": {"HSE06": "not found, as too few points count", "DD-r²SCAN": "not found, as too few points count", "HISS": "not found, as too few points count", "r²SCAN": "not found, as too few points count"}, "Marcus's_barrier_eV": {"HSE06": 0.87, "DD-r²SCAN": 1.01, "HISS": 1.33, "r²SCAN": 0.75}, "emitted_light_eV": {"HSE06": 0.8, "DD-r²SCAN": 0.82, "HISS": 1.06, "r²SCAN": 0.62}, "its_width_at_0_K_eV": {"HSE06": 0.15, "DD-r²SCAN": 0.15, "HISS": 0.17, "r²SCAN": 0.13}, "no_cross_section": "The curves give none."}, "agreement_between_methods": {"the_level_lies": {"in the gap's upper half": "HSE06, DD-r²SCAN and HISS", "outside the gap": "r²SCAN"}, "the_electron's_capture_is": {"not inverted": "HSE06, DD-r²SCAN, HISS and r²SCAN"}, "the_hole's_capture_is": {"inverted": "HSE06, DD-r²SCAN, HISS and r²SCAN"}, "range_of_λ_among_the_hybrids_as_percent_of_its_mean": 26}, "atoms_in_HSE06": {"orbital_that_takes_the_carrier": "By Löwdin's projections at x = 0.5 and one k-point, which can make like atoms differ, it has 37% on Si1 (mostly p) and 10% on Si10 (mostly p), and 12% on the half of the atoms that is furthest from the defect.", "bonds_and_near_distances_that_change_most_Å_from_0_to_-1": ["Si9–Si10 2.446 → 2.621", "Si9–Si3 2.454 → 2.390", "Si1–N1 1.724 → 1.763", "Si1–Si3 2.659 → 2.625", "Si1–Si8 2.289 → 2.307", "Si1–Si7 2.289 → 2.307"], "columns": "atom | place at x = 0, in Å from the defect's middle | move to x = 1, in Å | moments at x = 0 and 1, in μB", "nearest_atoms": ["Ge1 | -1.28 1.28 0.51 | 0.02 -0.02 0.01 | 0.01 0.00", "N1 | 1.28 -1.28 -0.51 | 0.05 -0.05 0.03 | 0.03 0.00", "Si1 | 1.49 -1.49 1.19 | 0.21 -0.21 0.01 | 0.36 0.00", "Si2 | 0.10 -0.10 -1.06 | 0.05 -0.05 0.06 | 0.02 0.00", "Si3 | 2.46 -2.46 -1.09 | 0.01 -0.01 -0.10 | 0.04 0.00", "Si4 | -0.06 2.81 1.92 | 0.00 0.00 0.00 | 0.00 0.00", "Si5 | -2.81 0.06 1.92 | 0.00 0.00 0.00 | 0.00 0.00", "Si6 | -2.74 2.74 -0.82 | 0.01 -0.01 0.01 | 0.00 0.00", "Si7 | -0.20 -2.72 2.12 | 0.02 0.04 -0.01 | 0.04 0.00", "Si8 | 2.72 0.20 2.12 | -0.04 -0.02 -0.01 | 0.04 0.00", "Si9 | 3.78 -3.78 0.50 | -0.18 0.18 0.09 | 0.06 0.00", "Si10 | 5.25 -5.25 -0.79 | -0.05 0.05 0.07 | 0.05 0.00"]}, "curves_in_HSE06": {"columns": "x | Q in u½Å | the cell's energy in eV above its own minimum, of Ge_Si–N_i(0) | of Ge_Si–N_i(-1). Brackets mark a point that the curve leaves out, as one charge's electrons are changing their state there or before it, and a dash one that wasn't obtained.", "points": ["-2.59 | -6.55 | 2.643 | –", "-1.98 | -5.01 | 1.429 | (1.726)", "-1.35 | -3.42 | 0.624 | 0.946", "-0.73 | -1.84 | 0.167 | 0.464", "0.00 | 0.00 | 0.000 | 0.162", "0.25 | 0.63 | 0.017 | 0.098", "0.50 | 1.27 | 0.065 | 0.049", "0.75 | 1.90 | 0.139 | 0.014", "1.00 | 2.53 | 0.240 | 0.000", "1.81 | 4.59 | 0.938 | 0.386", "1.96 | 4.96 | 1.212 | 0.624", "2.26 | 5.73 | (2.127) | 1.479", "2.50 | 6.34 | (3.381) | 2.701"]}, "host_crystal": {"primitive_cell_Å": ["0.0000 2.7221 -2.7221", "-2.7221 -2.7221 0.0000", "0.0000 2.7221 2.7221"], "supercell_matrix": [[-3, -6, -3], [-3, 0, 3], [-3, 0, -3]], "nearest_image_Å": 16.3, "means_over_directions_in_HSE06": {"optical_permittivity": 11.22, "static_permittivity": 11.2}, "masses_of_one_band_and_valley_in_HSE06": {"electron": {"density_of_states": 0.32, "harmonic_mean": 0.26}, "hole": {"density_of_states": 0.57, "harmonic_mean": 0.22}}}, "notes_on_the_results": {"notes_with_values_in_HSE06_unless_they_name_another_method": ["This Ge_Si–N_i(-1) lies 0.11 eV above the lowest that was found at that charge, and so is metastable. The level between the two charges' lowest states is at 0.93 eV from the valence band's edge.", "In r²SCAN the level lies outside the gap, so one of the two charges would give up its carrier to a band."]}, "run_times": ["HSE06 relaxation and search for lower electronic states in our DFT code, 4 runs (217 atoms): 47 to 112 s each on one H100.", "HSE06 in our DFT code: both charges' relaxations, the points of both curves, and the searches for lower electronic states (217 atoms): 559 s on one H100.", "HSE06 relaxation of the perfect supercell, and band edges in the primitive cell, in our DFT code (216 atoms): 28 s on one H200.", "HSE06 electron–phonon couplings with the band edges in our DFT code (217 atoms): 541 s on one H100.", "DD-r²SCAN in our DFT code: both charges' relaxations, the points of both curves, and the searches for lower electronic states (217 atoms): 753 s on one H100.", "DD-r²SCAN relaxation of the perfect supercell, and band edges in the primitive cell, in our DFT code (216 atoms): 21 s on one H200.", "HISS in our DFT code: both charges' relaxations, the points of both curves, and the searches for lower electronic states (217 atoms): 587 s on one H100.", "HISS relaxation of the perfect supercell, and band edges in the primitive cell, in our DFT code (216 atoms): 29 s on one H200.", "r²SCAN in our DFT code: both charges' relaxations, the points of both curves, and the searches for lower electronic states (217 atoms): 4,318 s on 32 vCPUs (AMD EPYC 9755).", "r²SCAN relaxation of the perfect supercell, and band edges in the primitive cell, in our DFT code (216 atoms): 48 s on 32 vCPUs (AMD EPYC)."]}